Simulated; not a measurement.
{"defect": "Al in place of Hf", "place": "2.9 Å from the electrode's outer plane at interface 1", "stack": "amorphous HfO₂ between Ti₃AlC(001) electrodes", "series": ["Al in place of the oxide's cation, in a stack of amorphous HfO₂ between Ti₃AlC(001) electrodes, by its depth", "Impurities in place of the oxide's cation at interface 1, in a stack of amorphous HfO₂ between Ti₃AlC(001) electrodes, by the element", "Al in place of the oxide's cation at the interface, for amorphous HfO₂ between electrodes, by the electrode"], "model": "The clean cell has 285 atoms and an area of 139 Å², with sides of 11.8 and 11.8 Å. It repeats the electrode and the oxide with no vacuum, so it's a shorted capacitor with two interfaces, whose outer planes of metal are 18.5 Å apart. The electrode is 5 atomic planes of cubic antiperovskite Ti₃AlC(001), ending in its planes of Ti and Al, as a stand-in for TiAlC. It has r²SCAN's lattice. The oxide has its exact formula, with no further oxygen for the electrode. So thin a glass lies partly in layers along the electrodes. The learned potential PET-MAD melted the oxide and cooled it over 19 ps to its bulk's density, with springs that kept the electrode whole and the layers from mixing. r²SCAN took the lowest of 3 such stacks, tried 14 local disturbances on it (none of the last round lowered it by over 0.06 eV), and relaxed its atoms and period. It is one model, and a real interface has many structures. A barrier comes from a straight line through the oxide's inner potentials, extended towards the metal, though in a glass they can bend. ", "method": "Plane-wave PAW DFT, with waves that fade out about a cutoff of 510 eV and end at 561, a shifted 2×2×1 k-mesh and 0.2 eV of Gaussian smearing, extrapolated to none. The meta-GGA r²SCAN relaxed all the atoms. The screened hybrid HSE06, the meta-GGA LAK and the GGA PBEsol are single points on its structures. Each functional's last run had a search for lower electronic states, and a free spin unless a note says otherwise. A hybrid gives the oxide the widest gap of these, and is the least suited to the metal. The learned potential PET-MAD relaxed 17 starts at this site. r²SCAN relaxed 3 of the resulting forms. Before r²SCAN's lowest form was chosen, another learned potential relaxed 64 distortions of the best so far, and r²SCAN relaxed 3 of the new forms that it gave. The lattice is the clean stack's. Every formation energy includes r²SCAN's step to a 4×4×1 mesh, which is +0.00 eV. The oxide's band edges are its bulk's in the same functional, lined up by the potential at its inner atoms. A glass's lie in the tails of its bands. The cell is neutral, so any charge on the defect comes from the electrodes, whose Fermi level sets it. Every value is for this cell's 7.2 × 10¹³ defects per cm², with no correction to a lone defect. Inside the oxide that density favours smaller charges, lowers a positive defect's levels and raises a negative one's. No value has vibrations or temperature.", "known_errors": "Against 10 measured barriers for electrons, in stacks with stoichiometric interfaces, HSE06 was 1.34 eV off on average (42% of their size), mostly too low. That failed our check, as it did no better between like cases than predicting no change. Against 8 measured barriers for electrons, in stacks with oxidised interfaces, HSE06 was 0.80 eV off on average (25% of their size), mostly too low. That failed our check, as it did no better between like cases than predicting no change. A defect's shift of the barrier had the measured sign in 9 of 9 cases in HSE06, as a median over sites, though 7 of those medians were under 0.1 eV. No formation energy or size of a shift was checked. Where this model's barriers differ from a real gate's, a defect inside the oxide can take another charge there, and its energy differs by about its charge times that. In r²SCAN, doubling the cell's area (at one k-point) lowered the formation energies of charged defects inside the oxide by 0.07 to 0.21 eV in HfO₂ (four cases, averaging 3.5% of their mean size) and by 0.4 to 0.5 eV in SiO₂ (three, 23%). It moved two in amorphous Al₂O₃ by −0.1 and +0.7 eV, the second of which had rebuilt the small cell's glass, and two at an interface by up to 0.06 eV. A harder search, from other random starts, agreed within 0.02 eV in 22 of 23 sampled cases, and lowered one O vacancy in a glass by 1.4 eV (23%). Both used only PET-MAD. Further starts from another learned potential lowered 5 of 50 cases by over 0.1 eV, by a median of 0.4 eV (19%) and up to 4.8, and the method says whether this case had those. No search annealed, so a lower form can still be missed, above all in a glass.", "notes": ["In r²SCAN the bonding also changed over 5 Å from the defect (Hf116–O159 and O159–Hf228), which is particular to this model, and the bands' shifts include that dipole. Atoms there moved by up to 0.9 Å, so in another cell the energy could differ by half an eV or more.", "The barrier's shift is this form's, and not the defect's in general. In r²SCAN another form, in which no atom has left its site, is 0.19 eV higher, and at this cell's density shifts it by −0.05 eV instead of −0.20.", "In r²SCAN and PBEsol the oxide's inner atoms hold a little charge at the Fermi level, in the tails of the electrode's states or in states of their own.", "With a free spin HSE06 makes a false magnet of this electrode (0.10 μB on its average atom), so its values here have no spin.", "In LAK the spins of far atoms differ from the clean stack's, which adds noise to that energy."], "conventions": "A formation energy exchanges atoms with fcc Al and hcp Hf. A solid element has its r²SCAN structure and no spin, and a hybrid's energy for a metal is a doubtful zero. Edges and peaks count from the Fermi level, and the near atoms' places from the defect, with z rising through the oxide from interface 1 to 2. The barrier runs from the Fermi level to the oxide's conduction edge. The bands' shift fades towards a far electrode because the two are shorted. The barrier's shift follows that of the bands back to the nearer interface, and a positive one raises the electrode's effective work function. A peak is one in the density of Kohn–Sham states on the oxide's atoms near the defect, between −5 and +2.8 eV, and isn't a charge transition level. An orbital of both spins that lay wholly on those atoms would count as two states.", "the_site_in_the_clean_stack_in_r²SCAN": [{"atom": "Hf170", "bonds_angstrom": ["O 2.01", "O 2.09", "O 2.09", "O 2.18", "O 2.27", "Al 3.02"], "bader_charge": 2.38}], "formation_energy_eV": {"HSE06": 1.07, "LAK": 1.28, "r²SCAN": 1.26, "PBEsol": 1.3}, "electron_barrier_of_the_clean_interface_eV": {"HSE06": 1.19, "LAK": 0.94, "r²SCAN": 0.91, "PBEsol": 0.75}, "shift_of_that_barrier_eV": {"HSE06": -0.23, "LAK": -0.19, "r²SCAN": -0.2, "PBEsol": -0.16}, "agreement_of_the_functionals": {"formation_energy": "the same sign in all, with a spread of 0.23 eV, or 19% of its mean size", "shift_of_the_barrier": "the same sign in all, with a spread of 0.07 eV, or 36% of its mean size"}, "relaxed_structure": {"r²SCAN": {"bonds_angstrom": {"Al286": {"O269": 1.74, "O201": 1.77, "O117": 1.79, "O179": 1.81}}, "new_bonds_between_host_atoms_angstrom": {"Al87–O269": 1.9, "Hf116–O159": 2.14}, "broken_bonds_angstrom": {"Hf108–O269": 3.51, "O159–Hf228": 3.38, "O223–Hf252": 3.1, "Hf264–O269": 4.25}, "largest_move_of_a_host_atom_angstrom": {"within 5 Å": 1.62, "beyond": 0.92}, "near_atoms_angstrom": {"Al286": [0.0, 0.0, 0.0], "O269": [1.33, -0.34, -1.07], "O201": [-0.67, 1.36, 0.92], "O117": [0.1, -1.01, 1.48], "O179": [-1.51, -0.64, -0.78], "Hf239": [-0.95, 0.07, 2.94], "Hf137": [-2.99, 0.82, 0.02], "O145": [1.22, 2.73, -0.94], "O270": [-2.58, -0.13, 1.82], "Al87": [1.21, -0.38, -2.96], "Hf108": [1.16, -2.74, 1.49], "Ti88": [-1.67, -0.75, -2.89], "O237": [-2.15, 2.43, -1.11], "O223": [2.84, -1.8, 0.76], "Hf111": [0.23, 2.95, 1.88], "Hf113": [-2.37, -2.6, -0.27], "O245": [0.71, 1.33, 3.19]}}}, "other_minima_without_the_electronic_search": {"r²SCAN": [{"eV_higher": 0.19, "bonded_to": "four O"}]}, "electrons": {"HSE06": {"oxide_edges_nearest_the_defect_in_the_clean_stack_eV": {"valence": -4.38, "conduction": 1.17}, "those_edges_as_the_layer_of_defects_shifts_them_eV": {"valence": -4.58, "conduction": 0.97}, "peaks_that_it_adds_in_that_gap": "none found", "bader_electrons_gained_by_the_electrode": -0.68, "bader_charges": {"Al286": 2.56, "O269": -1.67, "O201": -1.51, "O117": -1.5, "O179": -1.57}, "their_changes_from_the_clean_stack": {"O269": -0.3, "O201": -0.14, "O117": -0.14, "O179": -0.1}, "shift_of_the_oxide's_bands_eV_by_distance_from_that_interface": {"4 Å": -0.2, "7 Å": -0.16, "10 Å": -0.11, "12 Å": -0.05, "15 Å": -0.03}}, "LAK": {"oxide_edges_nearest_the_defect_in_the_clean_stack_eV": {"valence": -3.66, "conduction": 0.92}, "those_edges_as_the_layer_of_defects_shifts_them_eV": {"valence": -3.84, "conduction": 0.74}, "peaks_that_it_adds_in_that_gap": "none found", "bader_electrons_gained_by_the_electrode": -0.73, "bader_charges": {"Al286": 2.58, "O269": -1.67, "O201": -1.51, "O117": -1.5, "O179": -1.56}, "their_changes_from_the_clean_stack": {"O269": -0.3, "O201": -0.14, "O117": -0.14, "O179": -0.11}, "spin_on_the_near_atoms_muB": 0.01, "shift_of_the_oxide's_bands_eV_by_distance_from_that_interface": {"4 Å": -0.18, "7 Å": -0.14, "10 Å": -0.09, "12 Å": -0.04, "15 Å": -0.02}}, "r²SCAN": {"oxide_edges_nearest_the_defect_in_the_clean_stack_eV": {"valence": -3.56, "conduction": 0.89}, "those_edges_as_the_layer_of_defects_shifts_them_eV": {"valence": -3.74, "conduction": 0.71}, "peaks_that_it_adds_in_that_gap": "none found", "bader_electrons_gained_by_the_electrode": -0.66, "bader_charges": {"Al286": 2.58, "O269": -1.66, "O201": -1.5, "O117": -1.49, "O179": -1.55}, "their_changes_from_the_clean_stack": {"O269": -0.32, "O201": -0.15, "O117": -0.15, "O179": -0.12}, "spin_on_the_near_atoms_muB": 0.01, "shift_of_the_oxide's_bands_eV_by_distance_from_that_interface": {"4 Å": -0.18, "7 Å": -0.14, "10 Å": -0.09, "12 Å": -0.04, "15 Å": -0.02}}, "PBEsol": {"oxide_edges_nearest_the_defect_in_the_clean_stack_eV": {"valence": -3.16, "conduction": 0.74}, "those_edges_as_the_layer_of_defects_shifts_them_eV": {"valence": -3.31, "conduction": 0.58}, "peaks_that_it_adds_in_that_gap": "none found", "bader_electrons_gained_by_the_electrode": -0.59, "bader_charges": {"Al286": 2.52, "O269": -1.62, "O201": -1.45, "O117": -1.44, "O179": -1.51}, "their_changes_from_the_clean_stack": {"O269": -0.33, "O201": -0.15, "O117": -0.16, "O179": -0.12}, "spin_on_the_near_atoms_muB": 0.0, "shift_of_the_oxide's_bands_eV_by_distance_from_that_interface": {"4 Å": -0.15, "7 Å": -0.12, "10 Å": -0.08, "12 Å": -0.03, "15 Å": -0.02}}}, "run_times": ["search of the defect's forms with the learned potential PET-MAD (285 atoms): 257 s on 16 vCPUs (AMD EPYC).", "relaxation with r²SCAN (285 atoms): 162 s on 16 vCPUs (AMD EPYC).", "single point with r²SCAN, 3 runs (285 atoms): 2,310 to 4,013 s each on 32 vCPUs (AMD EPYC, Intel Xeon).", "relaxation with r²SCAN, 5 runs (285 atoms): 1,094 to 5,562 s each on 32 vCPUs (AMD EPYC, AMD EPYC 9755, Intel Xeon).", "relaxation with r²SCAN, 4 runs (285 atoms): 56 to 72 s each on one H100.", "relaxations with a learned potential, and not DFT (285 atoms): 15 s on one shared H100.", "single point with r²SCAN (285 atoms): 148 s on one H200.", "single point with r²SCAN (285 atoms): 113 s on one H100.", "single point with HSE06, 2 runs (285 atoms): 116 to 978 s each on one H200.", "run in the DFT code that needed a larger machine (285 atoms): 3,050 s on 60 vCPUs (Intel Xeon).", "single point with HSE06 (285 atoms): 121 s on one H100.", "single point with LAK, 2 runs (285 atoms): 2,246 to 3,416 s each on 32 vCPUs (AMD EPYC).", "single point with PBEsol, 2 runs (285 atoms): 959 to 1,590 s each on 32 vCPUs (AMD EPYC 9755, Intel Xeon)."]}